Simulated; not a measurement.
{"formula": "Y2Ir3GaSi4", "space_group": "P-4m2", "property": "relaxed structure and formation energy", "method": {"name": "r²SCAN", "program": "dft", "known_error": "On alloys and other crystals with few anions or none in our tests, it missed measured formation enthalpies by 0.05 eV per atom and volumes by 1.5% on average. Its competing phases and elements may have used any of our builds. Put on one zero, their energies agreed within 0.13 meV per atom in nine of ten, but about one magnetic run in fifty ended in another state."}, "notes": ["A learned potential took the relaxation's first steps, and DFT finished it. No distortion of lower symmetry was looked for, except any that an order of spins or orbitals brings, so the crystal may be unstable against one.", "The values with spin–orbit coupling rest on a further run, with no atom moved. All the others leave it out.", "The hull is built from a list of measured and predicted phases of these elements, in the same method. Most of those were relaxed by a learned potential and then loosely by DFT, which in a few left the potential's cell as it was.", "In our tests the cohesive energies of 22 transition metals missed by 0.4 eV per atom on average, and a compound carries its elements' errors in proportion.", "The states at the Fermi level are averaged over about 0.1 eV.", "A label such as Ir1 counts that element's sites, in the structure's order.", "The formation energy is relative to hcp Y (ferromagnetic in r²SCAN, unlike the real metal; the moments lower that metal by about 40 meV per Y atom), fcc Ir, α-Ga and diamond Si.", "Our list of phases has no other structure of this formula, so none was compared."], "values": {"formation_energy_eV_per_atom": -0.945, "energy_above_hull_meV_per_atom": 87, "cohesive_energy_eV_per_atom": 6.06, "band_gap_eV": 0.0, "states_at_fermi_level_per_eV_per_atom": 0.44, "unenhanced_sommerfeld_coefficient_mJ_per_K2_per_mol_of_atoms": 1.04, "density_g_per_cm3": 9.23, "volume_Å3_per_atom": 16.84, "magnetic_order": "none", "formation_energy_with_spin_orbit_eV_per_atom": -0.937, "band_gap_with_spin_orbit_eV": 0.0, "states_at_fermi_level_with_spin_orbit_per_eV_per_atom": 0.45, "dimensions_of_bonding": 3, "is_polar": false, "nearest_neighbours_Å": {"Ir–Si": 2.34, "Ga–Si": 2.5, "Y–Si": 3.1}, "neighbours": {"Y": "8 Si (4 at 3.10 and 4 at 3.20 Å), 6 Ir (4 at 3.13 and 2 at 3.29 Å) and 2 Ga at 3.29 Å", "Ir1": "4 Si at 2.50 Å, 4 Ga at 2.89 Å and 4 Y at 3.29 Å", "Ir2": "5 Si (1 at 2.34 and 4 at 2.40 Å) and 4 Y at 3.13 Å", "Ga": "4 Si at 2.50 Å, 4 Ir at 2.89 Å and 4 Y at 3.29 Å", "Si1 and Si2": "4 Ir at 2.40 Å, 4 Si at 2.89 Å and 4 Y at 3.20 Å", "Si3": "3 Ir (1 at 2.34 and 2 at 2.50 Å), 2 Ga at 2.50 Å and 4 Y at 3.10 Å"}, "shortest_distances_of_other_pairs_Å": {"Ir–Ir": 3.83}, "lowest_mixture_of_other_formulas": [{"formula": "Y2Ir3Si5", "space_group": "Ibam", "share_of_atoms": 0.615, "formation_energy_eV_per_atom": -1.048, "structure_is_from": "the Materials Project"}, {"formula": "YIr2Si2", "space_group": "I4/mmm", "share_of_atoms": 0.231, "formation_energy_eV_per_atom": -1.175, "structure_is_from": "the Materials Project"}, {"formula": "Y2Ir3Ga9", "space_group": "Cmcm", "share_of_atoms": 0.108, "formation_energy_eV_per_atom": -0.739, "structure_is_from": "the Materials Project"}, {"formula": "YGa2", "space_group": "P6/mmm", "share_of_atoms": 0.046, "formation_energy_eV_per_atom": -0.773, "structure_is_from": "the Materials Project"}], "energy_above_that_mixture_meV_per_atom": 87}, "structure": {"cell": {"a": 4.083, "c": 10.1}, "sites": [["Y", "2g", 0, 0.5, 0.2559], ["Ir", "1a", 0, 0, 0], ["Ir", "2g", 0, 0.5, 0.6246], ["Ga", "1b", 0.5, 0.5, 0], ["Si", "1c", 0.5, 0.5, 0.5], ["Si", "1d", 0, 0, 0.5], ["Si", "2g", 0, 0.5, 0.8567]], "relaxed_in": "r²SCAN", "before_relaxation": {"source": "a calculated one from the Alexandria database", "space_group": "P-4m2", "cell": {"a": 4.117, "c": 10.13}, "sites": [["Y", "2g", 0, 0.5, 0.257], ["Ir", "1a", 0, 0, 0], ["Ir", "2g", 0, 0.5, 0.6241], ["Ga", "1b", 0.5, 0.5, 0], ["Si", "1c", 0.5, 0.5, 0.5], ["Si", "1d", 0, 0, 0.5], ["Si", "2g", 0, 0.5, 0.8564]]}}, "notes_on_the_results": {"notes": ["No lower state came from starting with parallel or opposed spins."]}, "run_times": {"relaxation_and_ground_state": ["The learned potential PET-MAD, first guess at the structure, which DFT may not use (10 atoms): 14 s on 4 vCPUs (AMD EPYC).", "r²SCAN single point, 10 runs: from 10 s (10 atoms, 200 k-points, light settings) to 33 s (20 atoms, 98 k-points, spin-polarised, light settings) on 4 vCPUs (AMD EPYC), summing to 3.0 min.", "r²SCAN single point (20 atoms, 128 k-points, spin-polarised, light settings): 19 s on 16 vCPUs (AMD EPYC).", "r²SCAN relaxation (10 atoms, 256 k-points, 5 steps): 10 s on 16 vCPUs (AMD EPYC).", "r²SCAN single point with band energies (10 atoms, 256 k-points, bands at 148 k-points): 15 s on 16 vCPUs (AMD EPYC).", "r²SCAN single point with density of states (10 atoms, 147 k-points, 1,176-point k-mesh for the density of states): 18 s on 4 vCPUs (AMD EPYC).", "r²SCAN+SOC single point with density of states (10 atoms, 147 k-points, 1,176-point k-mesh for the density of states): 32 s on 16 vCPUs (AMD EPYC).", "Together these used 34 vCPU-minutes."]}}